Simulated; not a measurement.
{"property": "migration barrier, by several methods", "host": "Al2O3", "host_structure": "θ-phase", "defect": "interstitial Au", "charge": 1, "unpaired_electrons": 0, "definition": "The highest point of the lowest path that was found on which the guest can travel without end in at least one direction, counted from the defect's lowest form (a form is a relaxed local minimum), at a fixed charge and spin. As for diffusion in equilibrium, the path needn't pass through that form, though a guest that starts there has to get out of it first. The guest may take a host atom's site while that atom stays beside it (within 3.3 Å for the lowest form, unless the path has a lower one, and about 4.7 Å on the way, or 0.3 Å more in the larger cell). It leaves out the energy to form the defect, and any trapping at others. That path is r²SCAN's, for travel along [0 1 0]. A rough first look in r²SCAN tried the charges +3, +1 and −1. This one was taken as the lowest of those over part of the gap. It needn't be the stable one at a given Fermi level.", "in_every_method": "The structures are r²SCAN's, in fixed supercells on the host's r²SCAN lattice, and the other methods' values are at those. A method shares the doubts of those that it builds on. There is no zero-point, thermal or spin–orbit term, and the two functionals have no added dispersion term. The values are for supercells with no spin polarisation, and a state with opposite moments on two parts of the defect can be lower. A charged cell has a uniform background, and no correction, which would nearly cancel in a barrier.", "check_against_measurements": "The only measured barriers of interstitials in oxides were of H, Li and He in TiO₂, SnO₂ and In₂O₃. The methods agreed far better with each other than with those. The search can miss a lower form or path, which no later method would mend, and a measured barrier can include trapping or be along a harder direction.", "methods": [{"method": "r²SCAN", "program": "dft", "how": "Plane-wave PAW DFT, on the host's r²SCAN lattice, with the supercell fixed and all atoms free. Forms were relaxed from many starts and joined by climbing-image elastic bands, in r²SCAN at 420 eV, in 100 sites with one mean-value k-point. The search then went on from its low forms and hops in 240 sites with the Γ point. In all it took 148 relaxations and 120 bands in r²SCAN. r²SCAN's barrier is from single points on the deciding structures, at 520 eV with one mean-value k-point. Those runs were made earlier, and aren't among the times below.", "known_error": "It missed 5 measured barriers in oxides by 0.42 eV on average (at worst 1.16 too low).", "barrier_eV": 0.4}, {"method": "HSE06", "program": "dft", "how": "r²SCAN's value, plus the change from r²SCAN to HSE06 in self-consistent single points, in 100 sites at 520 eV with one mean-value k-point.", "known_error": "It missed 5 measured barriers in oxides by 0.44 eV on average (at worst 1.17 too low).", "barrier_eV": 0.35}, {"method": "RPA+ on r²SCAN's orbitals", "program": "dft", "how": "r²SCAN's value, plus the change from r²SCAN to exact exchange with random-phase correlation and a local short-range correction, evaluated once on r²SCAN's orbitals. That is for the whole cell of 100 sites at 500 eV, without the cores' correlation, at the one k-point (½, ½, 0).", "known_error": "It missed 5 measured barriers in oxides by 0.47 eV on average (at worst 1.16 too low). Another k-point moved its change by up to 0.24 eV in a test with a small gap, and by 0.03 or less in four others.", "barrier_eV": 0.4, "each_run_with_its_scf": ["10.0 minutes on 32 vCPUs, with 19 GiB", "9.9 minutes on 32 vCPUs, with 19 GiB"]}, {"method": "RPA+ on HSE06's orbitals", "program": "dft", "how": "HSE06's value, plus the change from HSE06 to exact exchange with random-phase correlation and a local short-range correction, evaluated once on HSE06's orbitals. That is for the whole cell of 100 sites at 500 eV, without the cores' correlation, at the one k-point (½, ½, 0).", "known_error": "It missed 5 measured barriers in oxides by 0.47 eV on average (at worst 1.16 too low). Other k-points moved its change by up to 0.05 eV in five hops in Si and Ge.", "barrier_eV": 0.4, "each_run_with_its_scf": ["13.2 minutes on 32 vCPUs, with 28 GiB", "16.0 minutes on 32 vCPUs, with 28 GiB"]}, {"method": "CCSD(T) embedded in RPA+", "program": "dft", "how": "The value in RPA+ on HSE06's orbitals, plus the change when coupled cluster with singles, doubles and perturbative triples replaces it for 58 electrons on and around 1 Au, 1 Al and 5 O, in the same cell and at the same k-point. It keeps about 8 to 11 virtual natural orbitals for each occupied one, with an MP2 correction for more. The rest of the crystal stays in RPA+.", "known_error": "It missed 5 measured barriers in oxides by 0.46 eV on average (at worst 1.13 too low). A larger region or more virtual orbitals moved it by up to 0.03 eV in five simple closed-shell hops.", "barrier_eV": 0.39, "each_run_with_its_scf_and_rpa": ["40.4 minutes on 32 vCPUs, with 38 GiB", "42.7 minutes on 32 vCPUs, with 37 GiB"]}], "warnings_in_those_runs": {"correlation_precision": "With these settings, the correlated method runs partly below double precision."}, "structures": {"about": "r²SCAN's places in the smaller cell, in Å, of the atoms near the change, at the minimum and then at the saddle, where like atoms are paired by nearness. The saddle needn't lie beside the minimum, so the arrows needn't show a single hop, and an atom's periodic image may be nearer to the guest than the place that is shown. A star marks CCSD(T)'s region.", "unit_cell_ang": [[11.807, 0.0, 0.0], [0.0, 2.909, 0.0], [-1.365, 0.0, 5.451]], "supercell_ang": [[4.539, -7.273, 5.451], [-4.539, -7.273, -5.451], [2.729, 0.0, -10.903]], "atoms": ["Au* 0.00 0.00 0.00 → -0.06 -0.08 -0.14", "Al* -1.87 -0.79 -1.35 → -2.32 -0.77 -1.07", "O* -2.63 -2.32 -1.49 → -2.63 -2.37 -1.52", "O* -2.63 0.76 -1.46 → -2.64 0.85 -1.49", "O* -1.68 -0.85 0.52 → -1.71 -0.83 0.61", "O* -0.40 -0.77 -2.44 → -0.34 -0.76 -2.45", "O* 1.68 0.86 -0.51 → 1.62 0.84 -0.55", "O -4.70 -0.75 -0.60 → -4.40 -0.75 -0.61", "Al 1.85 0.79 1.37 → 1.75 0.76 1.31", "Al 1.69 -0.81 -1.85 → 1.65 -0.82 -1.90", "O 1.34 -2.20 -0.62 → 1.33 -2.22 -0.62", "O 0.38 0.77 2.46 → 0.33 0.76 2.45", "O -1.35 2.19 0.63 → -1.32 2.19 0.64", "Al -1.70 0.80 1.86 → -1.66 0.80 1.88", "Al -4.45 -2.23 -1.74 → -4.45 -2.29 -1.79", "Al -4.45 0.74 -1.73 → -4.45 0.81 -1.78", "O -4.23 -0.74 -3.09 → -4.23 -0.74 -3.09", "Al -1.60 -3.68 -1.12 → -1.57 -3.68 -1.12", "Al -1.65 2.18 -1.10 → -1.61 2.20 -1.10", "Al 1.64 -2.18 1.12 → 1.63 -2.18 1.11", "Al -4.32 -0.75 1.11 → -4.30 -0.75 1.18", "O -2.01 -2.15 -4.07 → -2.01 -2.17 -4.08", "O 2.62 -0.76 1.47 → 2.59 -0.75 1.46", "O -2.01 0.73 -4.05 → -2.01 0.73 -4.06", "O -0.29 2.13 -2.28 → -0.28 2.15 -2.30", "O -3.44 -2.23 1.45 → -3.44 -2.25 1.48", "O 0.28 -2.13 2.30 → 0.27 -2.14 2.31", "O -3.46 0.74 1.44 → -3.45 0.76 1.46", "Al -2.97 -0.71 -4.36 → -2.95 -0.72 -4.35", "Al -0.16 -2.17 -3.74 → -0.18 -2.17 -3.71", "Al 1.59 2.25 -1.74 → 1.58 2.24 -1.76", "Al -0.17 0.71 -3.70 → -0.18 0.68 -3.68", "Al -1.60 -2.25 1.76 → -1.61 -2.26 1.80"]}, "run_times": ["r²SCAN single point, in the DFT code, 2 runs (101 atoms): 8 to 12 s each on 16 vCPUs (AMD EPYC).", "HSE06 single point, in the DFT code, 2 runs (101 atoms): 25 to 28 s each on 16 vCPUs (AMD EPYC).", "RPA+ single point on r²SCAN's orbitals, in the DFT code, 2 runs (101 atoms): 596 to 603 s each on 32 vCPUs (AMD EPYC).", "RPA+ single point on HSE06's orbitals, in the DFT code, 2 runs (101 atoms): 792 to 963 s each on 32 vCPUs (AMD EPYC).", "CCSD(T) within RPA+ single point on HSE06's orbitals, in the DFT code, 2 runs (101 atoms): 2,427 to 2,566 s each on 32 vCPUs (AMD EPYC)."]}